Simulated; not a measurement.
{"formula": "FeCr2S4", "space_group": "Fd-3m", "property": "the elastic constants, and the bulk, shear and Young's moduli, in a hybrid", "method": {"name": "small strains in a hybrid, starting from the crystal as relaxed in B3LYP", "program": "dft", "run_in": "B3LYP", "as_run": ["The DFT code strained the relaxed crystal in B3LYP. Its stresses aren't corrected for its coarse k-mesh, since we make no such correction for a magnetic insulator."], "in_general": "The crystal is strained slightly along each independent direction, in the hybrid that relaxed it and its own magnetic order. Each cell's atoms are relaxed on a coarse k-mesh, and r²SCAN's change of stress on a fine one corrects for that, except in a magnetic or correlated insulator, or where a strain nearly closes r²SCAN's gap. The moduli are Hill's means at 0 K. The DFT code relaxes the crystal and each strained cell's atoms, and gives the stresses. Our own scripts combine them and fit the constants."}, "notes": ["The DFT code strained the relaxed crystal in B3LYP. Its stresses aren't corrected for its coarse k-mesh, since we make no such correction for a magnetic insulator."], "values": {"bulk_modulus_in_GPa": 83, "shear_modulus_in_GPa": 42, "Young's_modulus_in_GPa": 107}, "structure": {"origin_choice": 2, "cell": {"a": 10.17}, "sites": [["Fe", "8a", 0.125, 0.125, 0.125], ["Cr", "16d", 0.5, 0.5, 0.5], ["S", "32e", 0.2606, 0.2606, 0.2606]], "relaxed_in": "B3LYP", "starting_structure": "a measured one from the Crystallography Open Database"}, "notes_on_the_results": {"notes": ["Elastic constants in GPa (atoms relaxed under strains of about 1%, averaged over magnetic domains): C₁₁ = 126, C₁₂ = 62.0, C₄₄ = 49.6.", "A polycrystal, by Hill's mean: bulk modulus 83.2 GPa, shear modulus 41.5 GPa, Young's modulus 107 GPa, Poisson's ratio 0.29."]}, "run_times": {"this_calculation": ["B3LYP relaxation in a fixed cell for the elastic constants, 5 runs (14 atoms, 3×3×3 k-mesh, spin-polarised): from 7.8 min to 30 min (both of those: 5 steps) on 16 vCPUs, summing to 85 min."]}}